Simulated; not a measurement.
{"formula": "Ba3Pt2O7", "space_group": "Cc", "property": "orbital make-up of the electronic states", "method": {"name": "r²SCAN, with Löwdin's projections of the states", "program": "our DFT code", "known_error": "In our tests on 61 crystals, our DFT code and VASP agreed within 0.05 eV on a centre and 1 point on a share nine times in ten, but another choice of orbitals often changes a share by 10 to 60% of itself, and typically moves a centre by 0.1 eV, or by 0.3 for an early metal's d and 0.7 for a metal's p."}, "notes": ["Our DFT code projects the states on free atoms' orbitals, made orthogonal by Löwdin's method, and our own script averages over energy, so counts and shares are approximate.", "A shell's centre is the mean energy of the middle 80% of its filled states, over all its element's atoms, and its marks are the means around their 10% and 90% points. Its count includes its share of the bonds, so a formally empty shell has one too.", "What a shell has below the lowest energy that is counted, as in the 2s bands of N, O and F, is left out, so its count can be short.", "Energies are from the Fermi level, and states are counted down to −12 eV, or −17 for Ba 5p. A shell may have gaps between its marks, so its centre is a mean and needn't be a level. Weight in a distant band can pull a mark far out, and the centre too.", "Densities of states are of both spins, and are converged to about 5%, except beside narrow peaks and in dips. Those at the Fermi level are averaged over about 0.1 eV, so beside a steep edge they take in its tail.", "The rest of the states lies in shells that aren't named, such as most elements' outer s, or in no orbital, as between the atoms. Most metals' empty p shells aren't projected on, so their neighbours' counts and shares take in part of that weight.", "The empty d shell of Ba is projected on for the shares, and not for the counts.", "The d shell of Ba is wide enough to take in part of the neighbours' states, so its weight at the Fermi level can be too high.", "These states are calculated without spin–orbit coupling, which would split Ba 5p and Pt 5d.", "The remaining notes are on the crystal's structure and ground state.", "Without a U, r²SCAN can turn an insulating oxide or halide with moments into a metal.", "The magnetic orders were compared without spin–orbit coupling, which is strong on Pt, and can change which is lowest.", "r²SCAN can give a metal moments that are too large, or that the real one lacks, and can choose the wrong order."], "caution": "The crystal's structure or ground state is in some doubt; see the notes after the results.", "structure": {"cell": {"a": 10.17, "b": 17.544, "c": 8.728, "beta": 90.67}, "sites": [["Ba", "4a", 0, 0.0033, 0], ["Ba", "4a", 0.0047, 0.3288, 1.0036], ["Ba", "4a", 0.1387, 0.4879, 0.7286], ["Ba", "4a", 0.1542, 0.1512, 0.2355], ["Ba", "4a", 0.162, 0.1674, 0.7481], ["Ba", "4a", 0.494, 0.1696, 0.9919], ["Pt", "4a", 0.2704, 0.333, 0.2457], ["Pt", "4a", 0.3359, 0.0137, 0.8549], ["Pt", "4a", 0.3331, 0.3326, 0.5843], ["Pt", "4a", 0.3371, 0.3365, 0.9067], ["O", "4a", 0.001, 0.1682, 0.9744], ["O", "4a", 0.0075, 0.4813, 0.4702], ["O", "4a", 0.0089, 0.1567, 0.5145], ["O", "4a", 0.1541, 0.0064, 0.7557], ["O", "4a", 0.1751, 0.3299, 0.7462], ["O", "4a", 0.2623, 0.0903, 0.9848], ["O", "4a", 0.2635, 0.4039, 0.4236], ["O", "4a", 0.2623, 0.4068, 0.0659], ["O", "4a", 0.2664, 0.2586, 0.4255], ["O", "4a", 0.2737, 0.2625, 0.0656], ["O", "4a", 0.3849, 0.0876, 0.3037], ["O", "4a", 0.3948, 0.4109, 0.7429], ["O", "4a", 0.3984, 0.0937, 0.7262], ["O", "4a", 0.4073, 0.2626, 0.7486]], "relaxed_in": "r²SCAN", "starting_structure": "a calculated one from the Materials Project"}, "values": {"filled_shells": {"Ba 5p": {"electrons_per_atom": 5.9, "centre_eV": -11.6, "lower_mark_eV": -12.1, "upper_mark_eV": -10.2}, "Pt 5d": {"electrons_per_atom": 7.7, "centre_eV": -3.93, "lower_mark_eV": -6.6, "upper_mark_eV": -0.6}, "O 2p": {"electrons_per_atom": 5.0, "centre_eV": -3.11, "lower_mark_eV": -6.2, "upper_mark_eV": -0.8}}, "states_at_the_fermi_level_per_eV_per_atom": 0.23, "mean_states_per_eV_per_atom_in_ranges_from_the_fermi_level": {"−1.5 to 0 eV": 0.7, "−0.3 to 0 eV": 0.47, "0 to 0.3 eV": 0.14, "0 to 1.5 eV": 0.11}, "shares_at_the_fermi_level_percent": {"O 2p": 54, "Pt 5d": 38, "Ba 5d": 4, "the rest": 3}, "states_at_the_fermi_level_per_eV_per_atom_of_its_element": {"Ba 5d": 0.037, "Pt 5d": 0.53, "O 2p": 0.21}}, "ground_state": {"method": "r²SCAN", "program": "our DFT code", "energy_above_hull_meV_per_atom": 85, "magnetic_order": "ferromagnetic", "kind_of_order_is_decided_in_this_method": false}, "notes_on_the_results": {"notes": ["Within 1.5 eV of the Fermi level the density of states, per eV and atom and averaged over about 0.1 eV, is highest (1.00) at −1.20 eV. Unaveraged, it is under 0.002, as in a gap or a very light band, from about +0.53 to +0.97 eV.", "The remaining notes are on the crystal's structure and ground state.", "The magnetic order is undecided, since the lowest states are too close to rank with confidence.", "The ground state's Fermi level lies about 0.5 eV below a gap of about 0.5 eV, with 4 holes between them for every 48 atoms."]}, "run_times": {"this_property": ["Our DFT code, r²SCAN single point with density of states, 2 runs (48 atoms, 4×4×4 k-mesh, 8×8×8 k-mesh for the density of states, spin-polarised): 28 min each on 16 vCPUs (AMD EPYC).", "Of these, the runs added for the analysis of the shells (methods run: r²SCAN) used 7.6 vCPU-hours.", "Of these, the runs added for the analysis of the Fermi level (methods run: r²SCAN) used 7.5 vCPU-hours.", "A calculation may also rest on runs that weren't added for it."]}}